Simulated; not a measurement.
{"formula": "Y2Si2O7", "space_group": "P2_1/c", "property": "core-level binding energy in X-ray photoemission", "of": {"line": "Y 3d5/2"}, "method": {"name": "HSE06 without the valence electrons' spin–orbit coupling, with a core electron taken out of one atom in a supercell of 88 atoms, and the valence electrons relaxed (ΔSCF)", "program": "dft", "known_error": "In our tests without moments, this calculation in HSE06 put 15 measured lines of elements past Ti too low by 0.4 to 2.8 eV, so only differences between one element's crystals should be set against measurements."}, "notes": ["The hole leaves the supercell charged. The DFT code adds 0.64 eV for its periodic images, with the electrons' permittivity of 3.0 to 3.2 that it gives in r²SCAN.", "Counted from the valence band's top, an energy tells as much of that top as of the atom's charge, and a spectrum that is counted from the Fermi level would lie higher.", "The energies are the calculation's own, with no measured line to set their scale. In the supercell, the DFT code's search for a lower state of the electrons was off. Satellites, vibrations and surfaces are left out.", "The remaining notes are on the crystal's structure and ground state.", "The gap in r²SCAN is typically 20 to 30% too narrow, by our tests."], "values": {"binding_energy_from_the_valence_band_top_eV": 153.56, "counted_from": "the valence band's top"}, "structure": {"cell": {"a": 4.701, "b": 10.852, "c": 5.594, "beta": 96.08}, "sites": [["Y", "4e", 0.388, 0.1507, 0.5927], ["Si", "4e", 0.1404, 0.6118, 0.3566], ["O", "2a", 0, 0, 0], ["O", "4e", 0.1179, 0.2018, 0.2512], ["O", "4e", 0.2944, 0.5514, 0.1348], ["O", "4e", 0.3772, 0.6823, 0.5399]], "relaxed_in": "r²SCAN", "starting_structure": "a calculated one from the Materials Project"}, "ground_state": {"method": "r²SCAN", "program": "dft", "energy_above_hull_meV_per_atom": 0, "magnetic_order": "none"}, "notes_on_the_results": {"notes": ["The same calculation in plain r²SCAN gives 155.61 eV. Part of that difference is the core's own, and alike in all of the element's crystals."]}, "run_times": {"this_property": ["HSE06 single point (22 atoms, 24 k-points): 46 s on 16 vCPUs (AMD EPYC).", "r²SCAN DFPT permittivity and Born charges with their ground state (22 atoms, 40 k-points): 45 s on 16 vCPUs (AMD EPYC).", "pydefect, image-charge correction: 2 s on 4 vCPUs (AMD EPYC).", "HSE06 ΔSCF core-level binding energy from a ground state and a spin-polarised core-hole run (88 atoms, 6 k-points): 33 min on 32 vCPUs (AMD EPYC).", "r²SCAN single point (22 atoms, 24 k-points): 5 s on 4 vCPUs (AMD EPYC).", "r²SCAN ΔSCF core-level binding energy from a ground state and a spin-polarised core-hole run (88 atoms, 6 k-points): 1.8 min on 16 vCPUs (AMD EPYC).", "Together these used 19 vCPU-hours."]}}